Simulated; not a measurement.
{"formula": "InBF4", "space_group": "Pnma", "property": "Seebeck coefficient against doping and temperature", "of": {"carriers": "electrons"}, "method": {"name": "Boltzmann equation at a constant relaxation time, on r²SCAN's bands with spin–orbit coupling", "program": "The DFT code and BoltzTraP2 26.3.1", "known_error": "In our only tests with gaps over 1 eV in r²SCAN, on three oxides and TiCoSb, whose gaps reach 2.2 eV, it fell short of all 14 measured coefficients, typically by a third. Our checks add no k-points between the lines that a note describes, so a value can occasionally be off by several times what they show, above all where many bands cross near an edge, as in a supercell."}, "notes": ["Each mass is that of one parabolic band with as many electrons and the same conductivity or Seebeck coefficient.", "The values without an axis are for grains of all orientations side by side.", "While one sign of carrier conducts, the coefficient depends on how the relaxation time changes with energy, and not on its length. The second set of values has scattering in proportion to the density of states, which in doped crystals missed measurements by more, nearly always falling short, and sometimes had the wrong sign.", "The highest power factor is sought among the dopings of 10¹⁷ to 10²¹ per cm³ that give the coefficient the carriers' own sign, and leave the Fermi level within 0.5 eV of the gap.", "Doping only moves the Fermi level in the static crystal's bands, which is crude at 10²¹ per cm³. Phonon drag and polarons are left out, and whether the crystal can be so doped or so heated isn't calculated.", "The remaining notes are on the crystal's structure and ground state.", "The gap of a halide in r²SCAN is typically 25 to 35% too narrow, by our tests."], "values": {"net_doping_per_cm3": [1e+18, 1e+19, 1e+20, 1e+21], "seebeck_coefficient_microvolt_per_K": {"300 K": [-525, -329, -148, -46], "600 K": [-618, -421, -230, -86], "900 K": [-676, -478, -284, -117]}, "seebeck_coefficient_with_scattering_by_density_of_states_microvolt_per_K": {"300 K": [-479, -284, -110, -5], "600 K": [-564, -367, -177, -27], "900 K": [-613, -415, -220, -51]}, "seebeck_coefficient_by_axis_microvolt_per_K": {"a": {"300 K": [-525, -329, -148, -49], "600 K": [-620, -422, -231, -90], "900 K": [-680, -482, -288, -123]}, "b": {"300 K": [-525, -328, -147, -46], "600 K": [-618, -420, -229, -83], "900 K": [-673, -475, -280, -111]}, "c": {"300 K": [-525, -329, -148, -45], "600 K": [-619, -421, -230, -87], "900 K": [-677, -479, -285, -120]}}, "conductivity_over_relaxation_time_1e18_per_ohm_m_s": {"300 K": [0.035, 0.35, 3.5, 30], "600 K": [0.034, 0.34, 3.3, 29], "900 K": [0.031, 0.31, 3.1, 27]}, "conductivity_over_relaxation_time_by_axis_1e18_per_ohm_m_s": {"a": {"300 K": [0.027, 0.27, 2.6, 23], "600 K": [0.026, 0.26, 2.5, 23], "900 K": [0.024, 0.24, 2.4, 21]}, "b": {"300 K": [0.042, 0.41, 4.1, 35], "600 K": [0.039, 0.39, 3.9, 34], "900 K": [0.036, 0.36, 3.6, 30]}, "c": {"300 K": [0.038, 0.38, 3.7, 32], "600 K": [0.036, 0.36, 3.5, 31], "900 K": [0.033, 0.33, 3.3, 29]}}, "fermi_level_above_the_conduction_band_bottom_eV": {"300 K": [-0.09, -0.03, 0.05, 0.26], "600 K": [-0.24, -0.12, 0.01, 0.24], "900 K": [-0.42, -0.24, -0.05, 0.21]}, "conductivity_mass_in_electron_masses": {"300 K": [0.8, 0.8, 0.81, 0.93], "600 K": [0.84, 0.84, 0.85, 0.97], "900 K": [0.9, 0.9, 0.92, 1.1]}, "seebeck_mass_in_electron_masses": {"300 K": [1.3, 1.3, 1.3, 1.6], "600 K": [1.3, 1.3, 1.3, 1.5], "900 K": [1.4, 1.4, 1.4, 1.5]}, "highest_power_factor_over_relaxation_time_1e10_W_per_m_K2_s": {"300 K": 7.6, "600 K": 22, "900 K": 38}, "doping_at_that_power_factor_per_cm3": {"300 K": 1e+20, "600 K": 5e+20, "900 K": 7e+20}, "seebeck_coefficient_at_that_power_factor_microvolt_per_K": {"300 K": -135, "600 K": -115, "900 K": -144}, "gap_of_these_bands_eV": 4.64}, "structure": {"cell": {"a": 9.054, "b": 5.606, "c": 7.282}, "sites": [["In", "4c", 0.184, 0.25, 0.1697], ["B", "4c", 0.0694, 0.25, 0.6844], ["F", "4c", 0.1858, 0.25, 0.557], ["F", "4c", 0.4333, 0.25, 0.9038], ["F", "8d", 0.0821, 0.0458, 0.7967]], "relaxed_in": "r²SCAN", "starting_structure": "a measured one from the Crystallography Open Database"}, "ground_state": {"method": "r²SCAN", "program": "dft", "energy_above_hull_meV_per_atom": 0, "magnetic_order": "none"}, "notes_on_the_results": {"notes": ["The bands have a gap of 4.64 eV, against a gap of 4.66 eV without spin–orbit coupling.", "Within 0.3 eV of their bottom, the conduction bands have minima at the zone-boundary point k = (0, 0.5, 0.5) (one valley, shared by 2 bands) and at a point near k = (0, 0, 0.27) (2 valleys, 0.26 eV higher). Here k is in the reciprocal axes of the conventional cell. Valleys with a barrier of under 15 meV between them count as one. Where two bands cross, the interpolation can make the crossing look like a valley.", "The sums count the calculated bands' states within 1.2 eV of the band edges, with BoltzTraP2's limit on the Fermi function's argument (fd._FD_XMAX) set to 60. For the second set, our script finds the mean squared velocity at each energy in bins of 0.005 meV, on up to eight randomly shifted k-meshes.", "BoltzTraP2 interpolated the bands from 900 k-points that symmetry leaves distinct, and misses further points near the edges by about 1 meV. The crystal's lattice planes lie up to 9.1 Å apart, so each k-point near a band edge was put on a line of 16 across the zone, at right angles to those planes. As a check, the sums were repeated with lines of half as many, and with a Fourier series that is smoother from one line to the next, each time with other random shifts. That changes the given tables of Seebeck coefficients and conductivities by 1% or less, with a coefficient's size taken as at least 86 μV/K and at most 500."]}, "run_times": {"this_property": ["r²SCAN+SOC single point with band energies, 7 runs (24 atoms, 24 k-points): from 31 s (bands at 30 k-points) to 3.8 min (bands at 171 k-points) on 16 vCPUs, summing to 16 min.", "BoltzTraP2, band interpolation and Boltzmann transport, 3 runs (24 atoms, 9 bands): from 18 s (476 irreducible k-points) to 23 s (900 irreducible k-points) on 4 vCPUs (Intel Xeon), summing to 62 s.", "BoltzTraP2, band interpolation and search for valleys (24 atoms, 9 bands, 222 irreducible k-points): 4 s on 4 vCPUs (AMD EPYC).", "Together these used 4.4 vCPU-hours."]}}